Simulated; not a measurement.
{"formula": "Ag3In3Ga8", "space_group": "Immm", "property": "electric field gradients and quadrupole couplings", "method": {"name": "r²SCAN", "program": "dft", "known_error": "In our tests on 74 crystals, 83 quadrupole couplings of various elements lay typically 10% from the measured ones, and within 25% four times in five, though small ones can be far off."}, "notes": ["The gradients are for atoms at rest. Vzz is the tensor's principal value of largest size. A coupling is the size of eQVzz/h, for the isotope's tabulated quadrupole moment Q (Stone, IAEA, INDC(NDS)-0833, 2021). A site's number counts its element's sites in the structure's order.", "Spin–orbit coupling is left out, which can move the gradients at and beside In. In our tests it moved some heavy elements' by next to nothing, and Bi's in Bi₂Se₃ by over half."], "caution": "Some of these results are doubtful; see the notes after them.", "values": {"sites": {"Ag1": {"Vzz_1e21_V_per_m2": -4.64, "asymmetry": 0.11}, "Ag2": {"Vzz_1e21_V_per_m2": 3.54, "asymmetry": 0.26}, "In1": {"Vzz_1e21_V_per_m2": 3.17, "asymmetry": 0.1, "isotope": "115In", "quadrupole_coupling_size_MHz": 59.1, "highest_NQR_line_MHz": 9.84}, "In2": {"Vzz_1e21_V_per_m2": 3.36, "asymmetry": 0.12, "isotope": "115In", "quadrupole_coupling_size_MHz": 62.7, "highest_NQR_line_MHz": 10.4}, "Ga1": {"Vzz_1e21_V_per_m2": -3.45, "asymmetry": 0.35, "Vzz_axis": "along b (towards a neighbouring Ga)", "isotope": "69Ga", "quadrupole_coupling_size_MHz": 14.3, "highest_NQR_line_MHz": 7.28}, "Ga2": {"Vzz_1e21_V_per_m2": 1.67, "asymmetry": 0.85, "Vzz_axis": "towards a neighbouring Ag", "isotope": "69Ga", "quadrupole_coupling_size_MHz": 6.89, "highest_NQR_line_MHz": 3.84}}}, "structure": {"cell": {"a": 4.182, "b": 10.366, "c": 12.627}, "sites": [["Ag", "2a", 0, 0, 0], ["Ag", "4h", 0, 0.2963, 0.5], ["In", "2d", 0.5, 0, 0.5], ["In", "4j", 0.5, 0, 0.18], ["Ga", "8l", 0, 0.1233, 0.3347], ["Ga", "8l", 0, 0.2196, 0.1407]], "relaxed_in": "r²SCAN", "starting_structure": "a calculated one from the Alexandria database"}, "ground_state": {"method": "r²SCAN", "program": "dft", "energy_above_hull_meV_per_atom": 68, "magnetic_order": "none"}, "notes_on_the_results": {"notes": ["By Löwdin's projections, Ga1's p orbital along the axis of Vzz holds 0.73 electrons, and the two across it 0.69 each on average; Ga2's p orbital along the axis of Vzz holds 0.72 electrons, and the two across it 0.71 each on average. These counts move charge from anions to cations, so they compare only between sites with like neighbours, and to about 0.03 electron. In our tests an imbalance of under 0.2 electron followed the gradient poorly.", "At Ag1, Ag2, In1 and In2, a coarser mesh of k-points may change the gradient by up to a quarter, or by 0.04 × 10²¹ V/m² where it is small.", "Where the asymmetry is near 1, Vzz's sign and axis say little."]}, "run_times": {"this_property": ["r²SCAN single point with electric field gradients, 2 runs (14 atoms): 13 s (324 k-points) and 20 s (675 k-points) on 16 vCPUs (AMD EPYC).", "r²SCAN single point (14 atoms, 324 k-points): 27 s on 16 vCPUs (AMD EPYC).", "Together these used 16 vCPU-minutes."]}}